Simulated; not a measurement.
{"material": "amorphous Al₅₃Sr₃₀Si₁₇ oxide", "family": "silicate, aluminate and oxynitride glasses", "design": {"Al": 53, "Mg": 0, "Sr": 30, "La": 0, "Y": 0, "Sc": 0, "Ta": 0, "Ti": 0, "nitrogen": 0}, "nominal_atomic_percent": {"Al": 21.77, "Sr": 12.32, "Si": 6.98, "O": 58.93}, "method": "A learned potential (a NEP fitted to r²SCAN) cooled 16 melts of about 401 atoms from 3370 K at 7 K/ps in LAMMPS. Anions were kept from pairing in the melts, and any percentage of N in the name is of the anions. The densities and neighbours are the potential's, at 300 K, over the 16 that stayed amorphous. The mean coordination counts the anions around a cation, which lie within 2.4 Å of Al, 2.1 Å of Si and 3.3 Å of Sr. The neighbours are counted in the same way. The rest are means over small cells, which the potential quenched faster. r²SCAN in the DFT code relaxed the atoms without spin, in a cell whose volume the potential had set, and HSE06 was run on the result. A gap lies between a cell's highest filled and lowest empty levels at Γ, so tail and defect states count. The formation energy is from the elements' crystals and O₂ and N₂ molecules, with no correction. The quench is many orders of magnitude faster than any real melt's, and the glass has no hydrogen or pores, so a deposited film may be denser or lighter. This composition may crystallise or unmix when it is really melted.", "check_against_measurements": {"summary": "This method's density was compared with 56 measurements on bulk silicate, aluminate and oxynitride glasses, of which 23 were new after the potential's last refit. It was 4% low on average and 11% low at worst, in the only glass with Ta, and a change between two glasses was off by 3.7% (root mean square). Only one glass had Ti, and every one with nitrogen also had Mg, Sr, Sc, Y or La. The number density is the same quantity over the known mean mass, so it has the same errors. No deposited film was compared, and nor was any gap, formation energy or coordination number.", "properties": {"density": {"bar": "met", "least_change_taken_as_resolved": "8%"}, "number density": {"bar": "met", "least_change_taken_as_resolved": "8%"}}}, "density_g_per_cm3": {"mean": 3.299, "standard_error": 0.007}, "atoms_per_nm3": {"mean": 70.808, "standard_error": 0.156}, "mean_coordination": {"mean": 4.965, "standard_error": 0.009}, "formation_energy_ev_per_atom": {"mean": -3.178, "standard_error": 0.001}, "r2scan_gap_ev": {"mean": 4.104, "standard_error": 0.052}, "hse06_gap_ev": {"mean": 5.132, "standard_error": 0.06}, "each_glass_density_g_per_cm3": [3.311, 3.252, 3.261, 3.327, 3.331, 3.29, 3.285, 3.307, 3.341, 3.316, 3.292, 3.27, 3.343, 3.272, 3.302, 3.279], "neighbours": {"Al": {"O": {"number": 4.082, "distance_angstrom": 1.779}}, "Si": {"O": {"number": 4.0, "distance_angstrom": 1.636}}, "Sr": {"O": {"number": 7.073, "distance_angstrom": 2.7}}}, "small_cells": {"asked": 6, "relaxed": 6, "with_hse06": 6, "whose_relaxation_ended_early": 0, "with_crystalline_order": 0}, "run_times": ["a learned potential's quench at 7 K/ps in LAMMPS, 4 melts to a run, 4 runs (397 to 404 atoms): 3,441 to 3,460 s each on 4 vCPUs (AMD EPYC).", "a learned potential's quench of 6 small cells in LAMMPS (83 atoms): 175 s on 4 vCPUs (AMD EPYC).", "r²SCAN relaxation, 6 runs (80 to 83 atoms): 26 to 61 s each on 16 vCPUs (AMD EPYC, Intel Xeon).", "r²SCAN single point, 6 runs (80 to 83 atoms): 9 to 11 s each on 16 vCPUs (AMD EPYC).", "HSE06 single point, 6 runs (80 to 83 atoms): 20 to 25 s each on 16 vCPUs (AMD EPYC)."]}